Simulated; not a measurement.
{"material": "amorphous In₃₈Ga₃₆Zn₂₆ oxide", "family": "amorphous oxide semiconductors", "design": {"base": "In", "second": "Zn", "second_percent": 26, "third": "Ga", "third_percent": 36, "fourth": null, "fourth_percent": 0}, "nominal_atomic_percent": {"Ga": 15.19, "In": 16.03, "O": 57.81, "Zn": 10.97}, "method": "One cell of this glass, which learned potentials quenched from the melt and DFT then relaxed. One cell's values scatter about the glass's. Springs kept the hot anions from pairing. So fast a quench leaves more disorder than a real glass has, and the composition may really crystallise or unmix. VASP then calculated the cells in r²SCAN+rVV10 at one k-point, without spin. A cell counts as relaxed if no force is over 0.15 eV/Å. A learned potential proposes how the ions follow a strain or a field, and directions in which it slides are pinned. That can leave one cell's modulus a fifth too high. The moduli are Voigt's averages, an upper bound. Neighbours are counted within 1.32 times the cation's usual distance to its three nearest anions, and their means are over the cations. The mean bond length averages each kind of bond's median. The formation energy is from the elements' crystals and molecules, whose runs had their own cutoff and k-meshes, with no correction. The electrons' responses are plain r²SCAN's. ε∞ is from our DFT code, by perturbation theory on a 3×3×3 mesh, with the cells as VASP had relaxed them. The ions' part of κ is VASP's, with Born charges from a finite field at one k-point. The spectrum is VASP's, of independent electrons on a 3×3×3 mesh, with the empty bands raised by HSE06's shift. Tauc's line is fitted where α is 30,000 to 200,000 per cm, and no gap is given where it ends well below the cells' lowest transitions. The index is at 633 nm, from our DFT code's ε∞, with that spectrum's dispersion.", "check_against_measurements": {"summary": "Against measurements on dense films and bulk glasses of oxides and oxynitrides, this method's mean error, and its root-mean-square error in a change, were: density 1% low and 5% (45 cases); Young's modulus 18% low and 21% (29 cases); index 1% high and 3% (34 cases); dielectric constant κ 3% low and 37% (76 cases); Tauc gap 13% low and 23% (31 cases, and 1 with no value). Over amorphous materials of all sorts, they were 1% high and 2% for 50 bond lengths, and 1% high and 13% for 53 coordination numbers. No formation energy or thermal conductivity was compared. Those cases had ε∞ from VASP's finite field at one k-point, so the index and κ with our DFT code's ε∞ haven't been compared with measurements.", "properties": {"density": {"bar": "met", "least_change_taken_as_resolved": "12%"}, "Young's modulus": {"bar": "missed, with an error in a change of 21% (23% among films), against a bar of 11% and 64% for predicting no change", "least_change_taken_as_resolved": "26%"}, "refractive index": {"bar": "missed, with an error in a change of 4.1% among films, against a bar of 3.5% and 19% for predicting no change", "least_change_taken_as_resolved": "7%"}, "dielectric constant κ": {"bar": "missed, with an error in a change of 37% (45% among films), against a bar of 15% and 90% for predicting no change", "least_change_taken_as_resolved": "57%"}, "mean bond length": {"bar": "missed, with an error in a change of 2.7% among films, against a bar of 2% and 22% for predicting no change", "least_change_taken_as_resolved": "4%"}, "mean coordination number": {"bar": "missed, with an error in a change of 13% (15% among films), against a bar of 10% and 69% for predicting no change", "least_change_taken_as_resolved": "17%"}}}, "atoms_in_the_cell": {"Ga": 15, "In": 17, "O": 59, "Zn": 11}, "density_g_per_cm3": 6.119, "youngs_modulus_gpa": 113.817, "mean_coordination": 5.0, "mean_bond_length_angstrom": 2.046, "formation_energy_ev_per_atom": -1.804, "static_dielectric_constant": 14.177, "refractive_index": 2.101, "bulk_modulus_gpa": 105.51, "shear_modulus_gpa": 43.106, "electronic_dielectric_constant": 4.188, "hse06_gap_between_levels_at_gamma_ev": 2.489, "failures": [], "structure_from_the_learned_potential": {"cubic_cell_side_angstrom": 10.84, "positions_angstrom": {"Ga": [[10.33, 2.278, 3.926], [3.997, 9.519, 0.369], [5.107, 4.333, 8.957], [8.759, 10.525, 5.686], [9.282, 4.209, 1.909], [0.117, 0.014, 0.363], [5.953, 0.38, 10.268], [5.989, 9.863, 7.465], [6.356, 9.114, 4.273], [2.111, 2.411, 5.097], [4.122, 4.708, 5.509], [6.453, 3.037, 0.781], [10.366, 7.113, 6.363], [8.34, 4.228, 9.631], [5.201, 1.181, 5.461]], "In": [[1.857, 4.54, 8.016], [7.152, 3.385, 4.104], [10.727, 9.37, 3.852], [3.32, 6.131, 0.295], [7.423, 2.094, 7.732], [3.543, 7.845, 3.469], [6.437, 7.598, 9.859], [0.633, 7.837, 1.4], [3.235, 2.19, 10.728], [1.383, 5.529, 4.264], [2.87, 10.108, 5.968], [2.497, 0.28, 2.803], [8.81, 6.922, 4.075], [6.441, 6.07, 2.168], [9.859, 4.184, 6.793], [1.414, 8.291, 9.099], [3.851, 7.136, 7.294]], "O": [[9.488, 5.248, 8.693], [8.221, 8.457, 9.211], [6.225, 1.5, 3.999], [9.2, 10.598, 0.866], [0.358, 3.095, 8.232], [4.602, 9.007, 4.844], [0.089, 7.139, 4.579], [8.757, 6.019, 6.063], [1.072, 1.656, 0.261], [5.603, 8.157, 7.94], [7.502, 7.196, 0.779], [4.033, 0.295, 10.194], [5.444, 2.806, 10.136], [9.646, 0.413, 4.19], [3.857, 1.67, 1.865], [6.931, 4.277, 8.36], [1.216, 1.861, 3.292], [7.048, 9.994, 2.794], [4.811, 5.307, 7.289], [0.197, 2.687, 5.578], [2.917, 3.998, 4.035], [0.203, 7.171, 10.438], [4.526, 6.748, 1.96], [10.484, 4.029, 0.567], [1.915, 9.512, 4.223], [6.814, 7.396, 3.899], [0.327, 10.145, 9.526], [9.328, 0.432, 7.263], [8.781, 2.535, 2.832], [2.916, 3.537, 6.413], [3.263, 6.417, 5.238], [3.491, 1.119, 4.636], [5.52, 2.417, 6.798], [0.668, 5.49, 6.48], [8.234, 3.107, 6.005], [1.993, 1.024, 6.752], [4.569, 0.057, 6.902], [10.812, 4.213, 3.238], [5.885, 4.778, 4.955], [10.543, 8.085, 7.835], [2.811, 4.132, 0.92], [9.311, 8.809, 5.359], [9.66, 8.151, 2.474], [5.825, 3.919, 2.28], [4.022, 9.779, 2.202], [0.962, 9.938, 1.776], [3.352, 3.333, 8.955], [7.805, 4.27, 0.544], [8.19, 5.163, 3.085], [6.774, 0.248, 8.633], [2.773, 8.234, 10.821], [2.552, 6.269, 8.926], [1.945, 6.747, 2.519], [8.712, 2.432, 9.363], [5.8, 9.387, 10.787], [6.676, 1.197, 0.967], [5.183, 5.832, 10.113], [6.926, 10.183, 5.816], [2.567, 8.699, 7.421]], "Zn": [[8.157, 8.93, 1.315], [9.47, 9.766, 8.605], [1.127, 3.425, 1.714], [5.461, 0.466, 2.438], [10.579, 2.687, 10.015], [3.648, 1.942, 7.556], [8.291, 0.67, 2.303], [3.938, 3.543, 2.5], [9.492, 7.039, 9.323], [0.2, 1.373, 7.255], [6.901, 5.223, 6.589]]}}, "structure_relaxed_by_dft": {"cubic_cell_side_angstrom": 10.815, "positions_angstrom": {"Ga": [[10.299, 2.281, 3.922], [3.999, 9.497, 0.368], [5.111, 4.3, 8.922], [8.72, 10.517, 5.666], [9.271, 4.217, 1.899], [0.1, 0.007, 0.365], [5.928, 0.437, 10.236], [5.974, 9.836, 7.479], [6.327, 9.086, 4.28], [2.109, 2.387, 5.098], [4.123, 4.68, 5.496], [6.455, 3.025, 0.778], [10.352, 7.098, 6.349], [8.348, 4.235, 9.609], [5.22, 1.166, 5.466]], "In": [[1.859, 4.523, 8.003], [7.146, 3.382, 4.09], [10.692, 9.352, 3.83], [3.302, 6.113, 0.288], [7.431, 2.087, 7.711], [3.528, 7.827, 3.453], [6.406, 7.569, 9.835], [0.609, 7.796, 1.4], [3.205, 2.179, 10.709], [1.384, 5.517, 4.259], [2.876, 10.08, 5.947], [2.488, 0.273, 2.795], [8.779, 6.914, 4.067], [6.416, 6.048, 2.156], [9.843, 4.172, 6.775], [1.414, 8.287, 9.076], [3.833, 7.113, 7.253]], "O": [[9.509, 5.24, 8.662], [8.168, 8.432, 9.14], [6.231, 1.499, 3.989], [9.159, 10.576, 0.863], [0.367, 3.08, 8.219], [4.573, 8.973, 4.864], [0.092, 7.137, 4.558], [8.734, 6.006, 6.051], [1.071, 1.652, 0.292], [5.566, 8.126, 7.931], [7.476, 7.172, 0.769], [3.997, 0.298, 10.159], [5.481, 2.728, 10.077], [9.618, 0.424, 4.173], [3.843, 1.661, 1.856], [6.944, 4.286, 8.338], [1.213, 1.848, 3.289], [7.033, 9.961, 2.804], [4.81, 5.291, 7.266], [0.197, 2.695, 5.573], [2.907, 3.976, 4.029], [0.189, 7.168, 10.398], [4.511, 6.744, 1.942], [10.484, 4.044, 0.558], [1.906, 9.482, 4.208], [6.772, 7.364, 3.899], [0.319, 10.147, 9.488], [9.282, 0.452, 7.249], [8.761, 2.539, 2.808], [2.925, 3.512, 6.416], [3.255, 6.397, 5.214], [3.51, 1.1, 4.619], [5.533, 2.422, 6.792], [0.68, 5.48, 6.46], [8.229, 3.087, 5.973], [1.97, 1.009, 6.711], [4.543, 0.068, 6.935], [10.791, 4.211, 3.234], [5.88, 4.769, 4.928], [10.525, 8.098, 7.807], [2.809, 4.116, 0.912], [9.26, 8.796, 5.337], [9.614, 8.129, 2.461], [5.81, 3.911, 2.269], [4.019, 9.747, 2.21], [0.951, 9.902, 1.777], [3.357, 3.313, 8.947], [7.795, 4.278, 0.545], [8.169, 5.156, 3.084], [6.783, 0.255, 8.617], [2.762, 8.215, 10.795], [2.549, 6.256, 8.905], [1.938, 6.71, 2.5], [8.706, 2.428, 9.35], [5.802, 9.386, 10.752], [6.667, 1.19, 0.994], [5.172, 5.787, 10.102], [6.876, 10.192, 5.807], [2.552, 8.676, 7.393]], "Zn": [[8.101, 8.917, 1.314], [9.421, 9.757, 8.58], [1.137, 3.412, 1.729], [5.447, 0.47, 2.448], [10.564, 2.675, 10.001], [3.652, 1.904, 7.56], [8.267, 0.669, 2.319], [3.932, 3.531, 2.501], [9.459, 7.039, 9.275], [0.194, 1.36, 7.249], [6.893, 5.234, 6.568]]}}, "run_times": ["r²SCAN response to a field in our DFT code, 4 runs (97 to 102 atoms): 27 to 36 s each on one H100."]}